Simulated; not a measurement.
{"formula": "Mn7SiO12", "space_group": "I4_1/acd", "property": "the elastic constants, and the bulk, shear and Young's moduli", "method": {"name": "small strains, starting from the crystal as relaxed in r²SCAN", "program": "VASP 6.6.1", "run_in": "r²SCAN", "as_run": ["VASP strained the relaxed crystal, in r²SCAN."], "in_general": "The cell is strained slightly along each independent direction, its atoms are relaxed, and the elastic constants are read from the stresses, in the ground state's own method and magnetic order. The moduli are Hill's means for a dense polycrystal at 0 K. They say how a perfect crystal gives at first, and nothing of when it yields or breaks. Our DFT code, VASP or ABINIT gives the forces and stresses, and our own scripts fit the constants to them. Outside our DFT code they also relax the atoms, and they correct VASP's stress for its cutoff."}, "notes": ["VASP strained the relaxed crystal, in r²SCAN."], "structure": {"origin_choice": 2, "cell": {"a": 9.451, "c": 18.689}, "sites": [["Mn", "8b", 0, 0.25, 0.125], ["Mn", "16c", 0, 0, 0], ["Mn", "16e", 0.0361, 0, 0.25], ["Mn", "16f", 0.2314, 0.4814, 0.125], ["Si", "8a", 0, 0.25, 0.375], ["O", "32g", 0.0775, 0.1336, 0.9252], ["O", "32g", 0.1017, 0.1026, 0.6945], ["O", "32g", 0.1451, 0.0713, 0.0568]], "relaxed_in": "r²SCAN", "starting_structure": "a measured one from the Crystallography Open Database"}, "values": {"bulk_modulus_in_GPa": null, "shear_modulus_in_GPa": null, "Young's_modulus_in_GPa": null}, "notes_on_the_results": {"notes": ["Stiffness: no result. A strained cell's calculation didn't finish."]}, "run_times": {"this_calculation": ["The learned potential PET-OMat, finite-difference Hessian to precondition DFT's relaxation (80 atoms): 32 s on 4 vCPUs (AMD EPYC).", "VASP, r²SCAN relaxation in a fixed cell for the elastic constants, unfinished (80 atoms, 5×5×5 k-mesh, spin-polarised): 5.0 h on 32 vCPUs (AMD EPYC).", "Together these used 160 vCPU-hours."]}}